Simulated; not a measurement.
{"formula": "VCo6Ga", "space_group": "P4/mmm", "property": "orbital make-up of the electronic states", "method": {"name": "r²SCAN, with Löwdin's projections of the states", "program": "our DFT code", "known_error": "In our tests on 61 crystals, our DFT code and VASP agreed within 0.05 eV on a centre and 1 point on a share nine times in ten, but another choice of orbitals often changes a share by 10 to 60% of itself, and typically moves a centre by 0.1 eV, or by 0.3 for an early metal's d and 0.7 for a metal's p."}, "notes": ["Our DFT code projects the states on free atoms' orbitals, made orthogonal by Löwdin's method, and our own script averages over energy, so counts and shares are approximate.", "A shell's centre is the mean energy of the middle 80% of its filled states, over all its element's atoms, and its marks are the means around their 10% and 90% points. Its count includes its share of the bonds, so a formally empty shell has one too.", "Energies are from the Fermi level, and states are counted down to −12 eV, or −17 for V 3d, Ga 4s and Ga 4p. A shell may have gaps between its marks, so its centre is a mean and needn't be a level. Weight in a distant band can pull a mark far out, and the centre too.", "Densities of states are of both spins, and are converged to about 5%, except beside narrow peaks and in dips. Those at the Fermi level are averaged over about 0.1 eV, so beside a steep edge they take in its tail.", "The rest of the states lies in shells that aren't named, such as most elements' outer s, or in no orbital, as between the atoms. Most metals' empty p shells aren't projected on, so their neighbours' counts and shares take in part of that weight.", "The remaining notes are on the crystal's structure and ground state.", "r²SCAN puts the magnetic metals Cr, Fe and Co too low in energy beside many of their compounds, so one that has been made can seem unstable, most of all where that element is among its competing phases.", "r²SCAN can give a metal moments that are too large, or that the real one lacks, and can choose the wrong order."], "structure": {"cell": {"a": 3.568, "c": 7.095}, "sites": [["V", "1a", 0, 0, 0], ["Co", "1c", 0.5, 0.5, 0], ["Co", "1d", 0.5, 0.5, 0.5], ["Co", "4i", 0, 0.5, 0.2457], ["Ga", "1b", 0, 0, 0.5]], "relaxed_in": "r²SCAN", "starting_structure": "a guess, made by putting other elements into another crystal's structure, and relaxing or resizing it with learned potentials"}, "values": {"filled_shells": {"V 3d": {"electrons_per_atom": 3.9, "centre_eV": -2.9, "lower_mark_eV": -4.9, "upper_mark_eV": -0.9}, "Co 3d": {"electrons_per_atom": 7.8, "centre_eV": -2.78, "lower_mark_eV": -4.7, "upper_mark_eV": -1.0}, "Ga 4s": {"electrons_per_atom": 1.3, "centre_eV": -7.92, "lower_mark_eV": -10.3, "upper_mark_eV": -2.9}, "Ga 4p": {"electrons_per_atom": 2.7, "centre_eV": -4.53, "lower_mark_eV": -7.5, "upper_mark_eV": -1.5}}, "states_at_the_fermi_level_per_eV_per_atom": 0.82, "mean_states_per_eV_per_atom_in_ranges_from_the_fermi_level": {"−1.5 to 0 eV": 0.9, "−0.3 to 0 eV": 0.54, "0 to 0.3 eV": 1.23, "0 to 1.5 eV": 1.2}, "shares_at_the_fermi_level_percent": {"Co 3d": 78, "V 3d": 10, "Ga 4p": 6, "the rest": 6}, "states_at_the_fermi_level_per_eV_per_atom_of_its_element": {"V 3d": 0.63, "Co 3d": 0.86, "Ga 4s": 0.025, "Ga 4p": 0.37}}, "ground_state": {"method": "r²SCAN", "program": "our DFT code", "energy_above_hull_meV_per_atom": 130, "magnetic_order": "ferrimagnetic"}, "notes_on_the_results": {"notes": ["Within 1.5 eV of the Fermi level the density of states, per eV and atom and averaged over about 0.1 eV, is highest (1.54) at −1.30 eV. Within 1.5 eV of the Fermi level it is lowest (0.46) at −0.25 eV."]}, "run_times": {"this_property": ["Our DFT code, r²SCAN single point with density of states (8 atoms, 500 k-points, 3,240-point k-mesh for the density of states, spin-polarised): 46 s on 16 vCPUs (AMD EPYC)."]}}